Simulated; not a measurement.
{"formula": "Mg4Sn", "space_group": "Imma", "property": "electric field gradients and quadrupole couplings", "method": {"name": "r²SCAN", "program": "dft", "known_error": "In our tests on 74 crystals, 83 quadrupole couplings of various elements lay typically 10% from the measured ones, and within 25% four times in five, though small ones can be far off."}, "notes": ["The gradients are for atoms at rest. Vzz is the tensor's principal value of largest size. A coupling is the size of eQVzz/h, for the isotope's tabulated quadrupole moment Q (Stone, IAEA, INDC(NDS)-0833, 2021). A site's number counts its element's sites in the structure's order.", "Spin–orbit coupling is left out, which can move the gradients at and beside Sn. In our tests it moved some heavy elements' by next to nothing, and Bi's in Bi₂Se₃ by over half."], "caution": "Some of these results are doubtful; see the notes after them.", "structure": {"cell": {"a": 4.756, "b": 6.149, "c": 15.42}, "sites": [["Mg", "4a", 0, 0, 0], ["Mg", "4e", 0, 0.25, 0.3981], ["Mg", "8h", 0, 0.0075, 0.1953], ["Sn", "4e", 0, 0.25, 0.6122]], "relaxed_in": "r²SCAN", "starting_structure": "a calculated one from the Alexandria database"}, "values": {"sites": {"Mg1": {"Vzz_1e21_V_per_m2": -0.93, "asymmetry": 0.07, "Vzz_axis": "at 44° to its shortest bond (to Mg)", "isotope": "25Mg", "quadrupole_coupling_size_MHz": 4.46, "highest_NQR_line_MHz": 1.34}, "Mg2": {"Vzz_1e21_V_per_m2": 0.45, "asymmetry": 0.74, "Vzz_axis": "along c (towards a neighbouring Sn)", "isotope": "25Mg", "quadrupole_coupling_size_MHz": 2.17, "highest_NQR_line_MHz": 0.598}, "Mg3": {"Vzz_1e21_V_per_m2": 0.19, "asymmetry": 0.42, "Vzz_axis": "at 64° to its shortest bond (to Mg)", "isotope": "25Mg", "quadrupole_coupling_size_MHz": 0.912, "highest_NQR_line_MHz": 0.265}, "Sn": {"Vzz_1e21_V_per_m2": -0.9, "asymmetry": 0.98}}}, "ground_state": {"method": "r²SCAN", "program": "dft", "energy_above_hull_meV_per_atom": 132, "magnetic_order": "none"}, "notes_on_the_results": {"notes": ["At Sn, a coarser mesh of k-points may change the gradient by up to a quarter, or by 0.04 × 10²¹ V/m² where it is small.", "Where the asymmetry is near 1, Vzz's sign and axis say little."]}, "run_times": {"this_property": ["r²SCAN single point with electric field gradients, 2 runs (10 atoms): 17 s (1,920 k-points) and 20 s (972 k-points) on 16 vCPUs."]}}